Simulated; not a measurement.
{"formula": "K3NdSi2O7", "space_group": "P6_3/mcm", "property": "orbital make-up of the electronic states", "method": {"name": "r²SCAN, with Löwdin's projections of the states", "program": "our DFT code", "known_error": "In our tests on 61 crystals, our DFT code and VASP agreed within 0.05 eV on a centre and 1 point on a share nine times in ten, but another choice of orbitals often changes a share by 10 to 60% of itself, and typically moves a centre by 0.1 eV, or by 0.3 for an early metal's d and 0.7 for a metal's p."}, "notes": ["Our DFT code projects the states on free atoms' orbitals, made orthogonal by Löwdin's method, and our own script averages over energy, so counts and shares are approximate.", "A shell's centre is the mean energy of the middle 80% of its filled states, over all its element's atoms, and its marks are the means around their 10% and 90% points. Its count includes its share of the bonds, so a formally empty shell has one too.", "What a shell has below the lowest energy that is counted, as in the 2s bands of N, O and F, is left out, so its count can be short.", "Energies are from the valence-band top, and states are counted down to −12 eV, or −17 for K 3p. A shell may have gaps between its marks, so its centre is a mean and needn't be a level. Weight in a distant band can pull a mark far out, and the centre too.", "The shares of the highest filled and the lowest empty state are means over any states that are degenerate with them. Those within 0.3 eV can differ, since a flatter band nearby can outweigh that state.", "The d shell of Nd is wide enough to take in part of the neighbours' states, so its weight in the filled states can be too high.", "The remaining notes are on the crystal's structure and ground state.", "Nd is calculated as trivalent, with its 4f electrons held in the core, so their moment and levels are left out. Its PAW file is pslibrary's, regenerated with an added f projector that was set by agreement with VASP.", "The gap in r²SCAN is usually too narrow, but the 4f levels that are left out, above all Pr's and Tb's, can really lie inside a wide gap, and make the real one narrower still."], "caution": "Some of these results are doubtful; see the notes after them.", "structure": {"cell": {"a": 10.074, "c": 14.613}, "sites": [["K", "2b", 0, 0, 0], ["K", "4c", "1/3", "2/3", 0.25], ["K", "12k", 0.33, 0, 0.088], ["Nd", "2a", 0, 0, 0.25], ["Nd", "4d", "1/3", "2/3", 0], ["Si", "12k", 0.3398, 0, 0.6438], ["O", "6g", 0.6, 0, 0.25], ["O", "12k", 0.1789, 0, 0.6441], ["O", "24l", 0.1525, 0.4739, 0.5946]], "relaxed_in": "r²SCAN", "starting_structure": "a calculated one from the Materials Project"}, "values": {"filled_shells": {"K 3p": {"electrons_per_atom": 6.0, "centre_eV": -12.2, "lower_mark_eV": -12.4, "upper_mark_eV": -12.0}, "Nd 5d": {"electrons_per_atom": 1.3, "centre_eV": -2.6, "lower_mark_eV": -4.7, "upper_mark_eV": -0.9}, "Si 3p": {"electrons_per_atom": 0.9, "centre_eV": -3.56, "lower_mark_eV": -5.5, "upper_mark_eV": -1.8}, "O 2p": {"electrons_per_atom": 5.1, "centre_eV": -2.02, "lower_mark_eV": -4.6, "upper_mark_eV": -0.5}}, "shares_within_0.3_eV_of_the_valence_band_top_percent": {"O 2p": 98, "the rest": 2}, "shares_within_0.3_eV_of_the_conduction_band_bottom_percent": {"Nd 5d": 7, "O 2p": 3, "Si 3p": 1, "the rest": 89}, "shares_of_the_highest_filled_state_percent": {"O 2p": 99, "the rest": 1}, "shares_of_the_lowest_empty_state_percent": {"Nd 5d": 6, "O 2p": 1, "the rest": 93}}, "ground_state": {"method": "r²SCAN", "program": "our DFT code", "energy_above_hull_meV_per_atom": 0, "magnetic_order_without_4f_moments": "none"}, "notes_on_the_results": {"notes": ["The highest energy at which K 3p holds most of the states is −11.93 eV, and the next band begins 4.70 eV above that.", "The rest of the states lies in shells that aren't named, such as most elements' outer s, or in no orbital, as between the atoms. At the conduction-band bottom it is so large that the named shells are a poor description. Most metals' empty p shells aren't projected on, so their neighbours' counts and shares take in part of that weight.", "The remaining notes are on the crystal's structure and ground state.", "Learned potentials relaxed some other structures of this formula and put them higher, and DFT didn't calculate them, so one may still be lower."]}, "run_times": {"this_property": ["Our DFT code, r²SCAN single point with density of states (78 atoms, 3×3×3 k-mesh, 196-point k-mesh for the density of states): 3.1 min on 16 vCPUs (AMD EPYC)."]}}